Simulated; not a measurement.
{"formula": "Y12Cu6Bi", "space_group": "Im-3", "property": "plasma frequency and Fermi velocity", "method": {"name": "r²SCAN", "program": "The DFT code and BoltzTraP2 26.3.1", "known_error": "In our tests on 28 metals, its plasma frequencies missed the measured ones by 13% in the median and were mostly too high, most of all in the magnets Fe and FeSn, at 1.7 and 2.6 times the measured."}, "notes": ["BoltzTraP2 interpolated the bands from 176 irreducible k-points. The sums over the Fermi surface are at 300 K, without spin–orbit coupling. The plasma frequency is Drude's, unscreened. All electrons are taken to have one mean free path λ, which isn't calculated. Correlations that make electrons heavier are left out.", "These are the figures of the magnetic order that is given, and can change much with that order."], "caution": "The crystal's structure or ground state is in some doubt; see the notes after the results.", "structure": {"cell": {"a": 9.935}, "sites": [["Y", "24g", 0, 0.1893, 0.305], ["Cu", "12e", 0.1212, 0, 0.5], ["Bi", "2a", 0, 0, 0]], "relaxed_in": "r²SCAN", "starting_structure": "a calculated one from the Alexandria database"}, "values": {"plasma_frequency_eV": 1.56, "rms_fermi_velocity_1e5_m_per_s": 1.65, "resistivity_times_mean_free_path_1e-16_ohm_m2": 37.6, "spin_polarisation_of_current_percent": 5}, "ground_state": {"method": "r²SCAN", "program": "dft", "energy_above_hull_meV_per_atom": 23, "magnetic_order": "ferromagnetic", "kind_of_order_is_decided_in_this_method": false}, "notes_on_the_results": {"notes": ["The mean plasma frequency is 1.13 eV for the majority spin and 1.07 eV for the minority spin, which add in squares. In these sums the two spins have 0.61 and 0.27 states per eV and atom, with root-mean-square velocities of 1.44 and 2.05 × 10⁵ m/s. With one relaxation time, the current's spin polarisation is 5%, in favour of the majority spin.", "The remaining notes are on the crystal's structure and ground state.", "DFT often gives a metal weak moments that the real one lacks, so this one's may not be real."]}, "run_times": {"this_property": ["r²SCAN single point with band energies, 7 runs (19 atoms, 6×6×6 k-mesh, spin-polarised): from 27 s (bands at 35 k-points) to 2.4 min (bands at 320 k-points) on 16 vCPUs, summing to 9.0 min.", "BoltzTraP2, band interpolation and Boltzmann transport, 4 runs (19 atoms, 23 bands): from 5 s (18 irreducible k-points) to 6 s (176 irreducible k-points) on 4 vCPUs (AMD EPYC), summing to 21 s.", "Together these used 2.4 vCPU-hours."]}}